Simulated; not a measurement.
{"formula": "RuPtIn2", "space_group": "P4/mmm", "property": "relaxed structure and formation energy", "method": {"name": "r²SCAN", "program": "our DFT code", "known_error": "On alloys and other crystals with few anions or none in our tests, it missed measured formation enthalpies by 0.05 eV per atom and volumes by 1.5% on average. Its competing phases and elements may have used any of our builds. Put on one zero, their energies agreed within 0.13 meV per atom in nine of ten, but about one magnetic run in fifty ended in another state."}, "notes": ["A learned potential took the relaxation's first steps, and DFT finished it. No distortion of lower symmetry was looked for, except any that an order of spins or orbitals brings, so the crystal may be unstable against one.", "The values with spin–orbit coupling rest on a further run, with no atom moved and the spins started along c. All the others leave it out. In our tests on six compounds, our DFT code and VASP differed by 0.01 eV per atom on average in the coupling's effect on the formation energy.", "The hull is built from a list of measured and predicted phases of these elements, in the same method. Most of those were relaxed by a learned potential and then loosely by DFT, which in a few left the potential's cell as it was.", "In our tests the cohesive energies of 22 transition metals missed by 0.4 eV per atom on average, and a compound carries its elements' errors in proportion.", "The states at the Fermi level are averaged over about 0.1 eV.", "The formation energy is relative to hcp Ru, fcc Pt and tetragonal In.", "Our list of phases has no other structure of this formula, so none was compared."], "caution": "Some of these results are doubtful; see the notes after them.", "values": {"formation_energy_eV_per_atom": -0.302, "energy_above_hull_meV_per_atom": 154, "cohesive_energy_eV_per_atom": 4.5, "band_gap_eV": 0.0, "states_at_fermi_level_per_eV_per_atom": 0.25, "unenhanced_sommerfeld_coefficient_mJ_per_K2_per_mol_of_atoms": 0.59, "density_g_per_cm3": 12.88, "volume_Å3_per_atom": 16.95, "magnetic_order": "ferromagnetic", "kind_of_order_is_decided_in_this_method": false, "net_moment_μB_per_formula_unit": 0.21, "formation_energy_with_spin_orbit_eV_per_atom": -0.283, "band_gap_with_spin_orbit_eV": 0.0, "states_at_fermi_level_with_spin_orbit_per_eV_per_atom": 0.26, "dimensions_of_bonding": 3, "is_polar": false, "nearest_neighbours_Å": {"Pt–In": 2.81, "Ru–In": 2.81}, "neighbours": {"Ru": "8 In at 2.81 Å and 4 Pt at 3.13 Å", "Pt": "8 In at 2.81 Å and 4 Ru at 3.13 Å", "In": "4 Ru at 2.81 Å, 4 Pt at 2.81 Å and 4 In at 3.13 Å"}, "shortest_distances_of_other_pairs_Å": {"Ru–Ru": 3.47, "Pt–Pt": 3.47}, "lowest_mixture_of_other_formulas": [{"formula": "PtIn2", "space_group": "Fm-3m", "share_of_atoms": 0.75, "formation_energy_eV_per_atom": -0.608, "structure_is_from": "the Materials Project"}, {"formula": "Ru", "share_of_atoms": 0.25}], "energy_above_that_mixture_meV_per_atom": 154}, "structure": {"cell": {"a": 4.42, "c": 3.47}, "sites": [["Ru", "1a", 0, 0, 0], ["Pt", "1c", 0.5, 0.5, 0], ["In", "2e", 0, 0.5, 0.5]], "relaxed_in": "r²SCAN", "before_relaxation": {"source": "a calculated one from the Alexandria database", "space_group": "P4/mmm", "cell": {"a": 4.438, "c": 3.534}, "sites": [["Ru", "1a", 0, 0, 0], ["Pt", "1c", 0.5, 0.5, 0], ["In", "2e", 0, 0.5, 0.5]]}}, "notes_on_the_results": {"notes": ["The magnetic order is undecided, since the lowest states are too close to rank with confidence. DFT often gives a metal weak moments that the real one lacks, so this one's may not be real.", "Its electrons could fill whole bands, but these overlap the next by at least 1.60 eV."]}, "run_times": {"relaxation_and_ground_state": ["The learned potential PET-MAD, first guess at the structure, which DFT may not use (4 atoms): 15 s on 4 vCPUs (Intel Xeon).", "Our DFT code, r²SCAN single point, 10 runs: from 5 s (4 atoms, 175 k-points, spin-polarised) to 18 s (8 atoms, 224 k-points, spin-polarised, light settings) on 4 vCPUs (Intel Xeon), summing to 98 s.", "Our DFT code, r²SCAN single point (8 atoms, 1,584 k-points, spin-polarised): 28 s on 16 vCPUs (Intel Xeon).", "Our DFT code, r²SCAN relaxation (4 atoms, 588 k-points, spin-polarised, 5 steps): 12 s on 4 vCPUs (Intel Xeon).", "Our DFT code, r²SCAN relaxation, 3 runs (spin-polarised): from 15 s (4 atoms, 3,146 k-points, 4 steps) to 38 s (8 atoms, 1,584 k-points, 5 steps) on 16 vCPUs (Intel Xeon), summing to 74 s.", "Our DFT code, r²SCAN single point with band energies (4 atoms, 3,168 k-points, bands at 291 k-points, spin-polarised): 27 s on 16 vCPUs (Intel Xeon).", "Our DFT code, r²SCAN single point with density of states (4 atoms, 2,000 k-points, spin-polarised): 30 s on 4 vCPUs (Intel Xeon).", "Our DFT code, r²SCAN+SOC single point with density of states (4 atoms, 2,000 k-points): 57 s on 16 vCPUs (Intel Xeon).", "Together these used 60 vCPU-minutes."]}}